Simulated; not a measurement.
{"formula": "NaEuHfNbO6", "space_group": "F-43m", "property": "effective masses", "method": {"name": "r²SCAN without spin–orbit coupling or phonons, as the bare bands' conductivity masses, averaged over each edge's carriers at 300 K", "program": "The DFT code and BoltzTraP2 26.3.1", "known_error": "Our tests don't cover masses that fail their checks, or that are from a gap under 0.1 eV."}, "notes": ["Carrier masses, by BoltzTraP2 on the DFT code's bands in r²SCAN without spin–orbit coupling, whose gap is 0.09 eV. They are averaged over the carriers in all of a band edge's valleys at 300 K, with one relaxation time. The figures in these notes are only a guide, and aren't given as values.", "r²SCAN puts europium's filled 4f states too high, so the holes here may be theirs where a real crystal's aren't.", "The remaining notes are on the crystal's structure and ground state.", "r²SCAN can make the volume of a compound of divalent Eu 5% too small.", "r²SCAN puts europium's filled 4f states too high, so the real gap may be much wider than r²SCAN's.", "r²SCAN can choose the wrong magnetic order, or give one to a crystal that really has none."], "caution": "Some of these results are doubtful; see the notes after them.", "values": {"electron_mass_mₑ": null, "hole_mass_mₑ": null}, "structure": {"cell": {"a": 8.07}, "sites": [["Na", "4a", 0, 0, 0], ["Eu", "4b", 0.5, 0.5, 0.5], ["Hf", "4c", 0.25, 0.25, 0.25], ["Nb", "4d", 0.75, 0.75, 0.75], ["O", "24g", 0.5048, 0.25, 0.25]], "relaxed_in": "r²SCAN", "starting_structure": "a calculated one from the Materials Project"}, "ground_state": {"method": "r²SCAN", "program": "dft", "energy_above_hull_meV_per_atom": 29, "magnetic_order": "ferromagnetic", "kind_of_order_is_decided_in_this_method": false}, "notes_on_the_results": {"notes": ["Electrons, whose edge lies at Γ: 0.45 mₑ in all directions. Their density-of-states mass, that of one band with both spins which would hold as many carriers as all their valleys do, is 0.59 mₑ. Three bands of one spin meet at the edge, to within 5 meV. The other spin's edge lies about 0.14 eV higher.", "Holes, whose edge lies at Γ: 31.7 mₑ in all directions. Their density-of-states mass, that of one band with both spins which would hold as many carriers as all their valleys do, is 17.6 mₑ. At the edge's own wavevector, the next band of its spin lies 0.03 eV lower. Among the states within 0.1 eV of the edge, that vertical distance falls to zero. The other spin's edge lies about 2.91 eV lower.", "With a gap under 0.1 eV the masses are unsure, since a slight error in the levels could close it, or change a light mass greatly.", "The remaining notes are on the crystal's structure and ground state.", "The magnetic order is undecided, since the lowest states are too close to rank with confidence."]}, "run_times": {"this_property": ["r²SCAN single point with band energies (10 atoms, 864 k-points, bands at 22 k-points, spin-polarised): 29 s on 4 vCPUs (Intel Xeon).", "r²SCAN single point with band energies, 5 runs (10 atoms, 864 k-points, spin-polarised): from 16 s (bands at 95 k-points) to 39 s (bands at 320 k-points) on 16 vCPUs (Intel Xeon), summing to 2.2 min.", "BoltzTraP2, band interpolation and Boltzmann transport (10 atoms, 13 bands, 256 irreducible k-points): 20 s on 4 vCPUs (AMD EPYC).", "Together these used 39 vCPU-minutes."]}}